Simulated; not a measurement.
{"formula": "Zr5Ga", "space_group": "Cmmm", "property": "electric field gradients and quadrupole couplings", "method": {"name": "r²SCAN", "program": "dft", "known_error": "In our tests on 74 crystals, 83 quadrupole couplings of various elements lay typically 10% from the measured ones, and within 25% four times in five, though small ones can be far off."}, "notes": ["The gradients are for atoms at rest. Vzz is the tensor's principal value of largest size. A coupling is the size of eQVzz/h, for the isotope's tabulated quadrupole moment Q (Stone, IAEA, INDC(NDS)-0833, 2021). A site's number counts its element's sites in the structure's order."], "caution": "Some of these results are doubtful; see the notes after them.", "values": {"sites": {"Zr1": {"Vzz_1e21_V_per_m2": 2.05, "asymmetry": 0.47, "isotope": "91Zr", "quadrupole_coupling_size_MHz": 8.73, "highest_NQR_line_MHz": 2.52}, "Zr2": {"Vzz_1e21_V_per_m2": -0.79, "asymmetry": 0.71, "isotope": "91Zr", "quadrupole_coupling_size_MHz": 3.36, "highest_NQR_line_MHz": 0.933}, "Zr3": {"Vzz_1e21_V_per_m2": 2.19, "asymmetry": 0.77, "isotope": "91Zr", "quadrupole_coupling_size_MHz": 9.32, "highest_NQR_line_MHz": 2.56}, "Ga": {"Vzz_1e21_V_per_m2": 2.35, "asymmetry": 0.15, "Vzz_axis": "along b", "isotope": "69Ga", "quadrupole_coupling_size_MHz": 9.71, "highest_NQR_line_MHz": 4.87}}}, "structure": {"cell": {"a": 4.389, "b": 13.462, "c": 4.371}, "sites": [["Zr", "2a", 0, 0, 0], ["Zr", "4i", 0, 0.3379, 0], ["Zr", "4j", 0, 0.1613, 0.5], ["Ga", "2c", 0.5, 0, 0.5]], "relaxed_in": "r²SCAN", "starting_structure": "a calculated one from the Alexandria database"}, "ground_state": {"method": "r²SCAN", "program": "dft", "energy_above_hull_meV_per_atom": 70, "magnetic_order": "none"}, "notes_on_the_results": {"notes": ["By Löwdin's projections, Ga's p orbital along the axis of Vzz holds 0.87 electrons, and the two across it 0.92 each on average. These counts move charge from anions to cations, so they compare only between sites with like neighbours, and to about 0.03 electron. In our tests an imbalance of under 0.2 electron followed the gradient poorly.", "At Zr1, Zr2 and Zr3, a coarser mesh of k-points may change the gradient by up to a quarter, or by 0.04 × 10²¹ V/m² where it is small."]}, "run_times": {"this_property": ["r²SCAN single point with electric field gradients, 2 runs (6 atoms): 13 s (3,200 k-points) and 13 s (1,536 k-points) on 16 vCPUs (AMD EPYC).", "r²SCAN single point (6 atoms, 672 k-points): 23 s on 4 vCPUs (AMD EPYC).", "Together these used 8.5 vCPU-minutes."]}}